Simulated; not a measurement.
{"formula": "Rb2BaCdP2", "space_group": "Pmc2_1", "property": "spin–orbit splittings at the band edges", "method": {"name": "r²SCAN with spin–orbit coupling", "program": "dft", "known_error": "In our tests on 11 semiconductors with no atom heavier than tellurium, r²SCAN's split-off energies were typically 5% under the measured ones (in Carrier and Wei, arXiv:cond-mat/0403409), while its gaps are usually too narrow, and its spin splittings have had only one test against measurement (Sakano et al., arXiv:1205.3005)."}, "notes": ["The bands, and so the gap, were made self-consistent with spin–orbit coupling, with no atom moved.", "Coordinates of k are in the reciprocal axes of the conventional cell."], "caution": "Some of these results are doubtful; see the notes after them.", "structure": {"cell": {"a": 4.591, "b": 9.344, "c": 8.684}, "sites": [["Rb", "2a", 0, 0.1714, 0], ["Rb", "2b", 0.5, 0.0768, 0.3179], ["Ba", "2a", 0, 0.4599, 0.3725], ["Cd", "2b", 0.5, 0.3173, 0.6543], ["P", "2a", 0, 0.1794, 0.6155], ["P", "2b", 0.5, 0.4052, 0.1035]], "relaxed_in": "r²SCAN+rVV10", "starting_structure": "a calculated one from the Alexandria database"}, "values": {"r²SCAN_gap_without_the_coupling_eV": 0.44, "r²SCAN_gap_with_the_coupling_eV": 0.44, "valence_top_at": "zone-boundary point k = (0, 0.5, 0)", "conduction_bottom_at": "Γ", "valence_spin_splitting_meV": 0, "valence_spin_splitting_coefficient_α_eV_Å": 0.16, "conduction_spin_splitting_meV": 0, "conduction_spin_splitting_coefficient_α_eV_Å": "under 0.05"}, "ground_state": {"method": "r²SCAN+rVV10", "program": "dft", "energy_above_hull_meV_per_atom": 16, "magnetic_order": "none"}, "notes_on_the_results": {"notes": ["r²SCAN's gap with the coupling, 0.44 eV, is well under HSE06's with spin–orbit coupling, 0.75, which can make the spin splittings many times too large.", "Without the coupling, neither edge is a threefold level that lies clear of the other bands, so no split-off energy is given.", "Spins at the valence edge: the band's two branches lie within 1 meV of each other. Near the zone-boundary point k = (0, 0.5, 0) they part by 2αk, with a linear coefficient α of 0.16 eV Å along [1 0 0] and next to nothing across it. The spins keep mostly to one axis, along [0 1 0]. Their component along it makes up 100% of their squared length, with each direction of k weighted by its splitting squared. Rashba's pattern makes up 51% of the spins' squared length, with the same weights.", "Spins at the conduction edge: the band's two branches lie within 1 meV of each other. Near Γ they have no splitting that is linear in k, or one with a coefficient under 0.05 eV Å. The fit gives about 0.028, which is too small to be resolved here.", "The remaining notes are on the crystal's structure and ground state.", "In r²SCAN+rVV10, a gap as narrow as this crystal's is often half the real one, or less."]}, "run_times": {"this_property": ["r²SCAN single point, 2 runs (12 atoms): 7 s (24 k-points) and 18 s (108 k-points) on 4 vCPUs (Intel Xeon).", "r²SCAN single point with band energies (12 atoms, 72 k-points, bands at 97 k-points): 17 s on 16 vCPUs (Intel Xeon).", "r²SCAN single point with band energies, 2 runs (12 atoms, 72 k-points): 8 s (bands at 8 k-points) and 10 s (bands at 16 k-points) on 4 vCPUs (AMD EPYC).", "r²SCAN+SOC single point with band energies (12 atoms, 54 k-points, with a search for the band edges over many further k-points): 61 s on 16 vCPUs (Intel Xeon).", "Together these used 24 vCPU-minutes."]}}